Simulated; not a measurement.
{"formula": "Li3PO4", "space_group": "Pmn2_1", "property": "point defect", "of": {"defect": "C on O's site", "site": ["O", "4b", 0.2082, 0.6865, 0.4026]}, "method": {"name": "HSE06 supercell at one k-point, with the atoms held where r²SCAN left them after a search in PBEsol, and corrected for its size", "program": "VASP 6.6.1, with our DFT code for the band gap and the permittivities, and pydefect 0.10.1 for the correction"}, "notes": ["The remaining notes are on the crystal's structure and ground state.", "The gap in r²SCAN is typically 20 to 30% too narrow, by our tests."], "caution": "Some of these results are doubtful; see the notes after them.", "structure": {"cell": {"a": 6.086, "b": 5.213, "c": 4.83}, "sites": [["Li", "2a", 0, 0.1581, 0], ["Li", "4b", 0.2473, 0.3272, 0.5009], ["P", "2a", 0, 0.8254, 0.509], ["O", "2a", 0, 0.1065, 0.4072], ["O", "2a", 0, 0.8198, 0.8285], ["O", "4b", 0.2082, 0.6865, 0.4026]], "relaxed_in": "r²SCAN", "starting_structure": "a measured one from the Crystallography Open Database"}, "values": {"host_band_gap_eV": 8.01, "stable_charges": null, "transition_levels": [{"charges": "+4/+3", "above_valence_band_eV": 0.92, "below_conduction_band_eV": 7.09}, {"charges": "+3/+1", "above_valence_band_eV": null, "below_conduction_band_eV": null}, {"charges": "+1/0", "above_valence_band_eV": 2.39, "below_conduction_band_eV": 5.62}, {"charges": "0/-1", "above_valence_band_eV": 4.88, "below_conduction_band_eV": 3.13}, {"charges": "-1/-2", "above_valence_band_eV": 6.31, "below_conduction_band_eV": 1.7}]}, "ground_state": {"method": "r²SCAN", "program": "our DFT code", "energy_above_hull_meV_per_atom": 0, "magnetic_order": "none"}, "notes_on_the_results": {"notes": ["Charges from +4 to −2 were calculated, in a supercell of 128 atoms whose images lie 11.4 Å apart. There, at one mean-value k-point, away from Γ, VASP relaxed 27 defect structures with PBEsol, and then, with r²SCAN, the best at each charge that the defect held. A relaxation stops, often at its first step in the second functional, once it is predicted to gain under 4 meV more in the first or 8 meV in the second, and that gain is counted. One that runs out of steps may have up to 50 meV left. The size correction (after Kumagai and Oba) uses a static permittivity of 5.0 to 5.7 by axis. Of three sites it is on the one that is lowest at a charge of −2, by 0.08 and 0.51 eV in PBEsol. Its other charges were started only there, and on another site its levels may differ.", "VASP then ran HSE06 on seven of the defect's structures and on the perfect cell, with the atoms held. Those are the states that were stable in r²SCAN or might become so, and the hybrid hasn't tested any other charge. The valence-band top is the perfect cell's highest level, moved by r²SCAN's step from its k-point to the true top, and the gap of 8.0 eV is HSE06's by our DFT code.", "The study in r²SCAN has these doubts. The closed shell at a charge of +2 came out unstable beside a stable open one, from whose structure it wasn't started. So a lower form or spin of it may have been missed, and its energy and levels aren't settled. The hybrid ran only on its structures, so a level beside a charge of +2 isn't settled here either.", "As the Fermi level rises through the gap, the defect's charge seems to go from +4 to +3, then +1, then 0, then −1, then −2. (+4/+3) lies 0.92 eV above the valence-band top and 7.09 eV below the conduction-band bottom. (+3/+1) isn't settled, and came out 1.81 eV above the valence-band top and 6.20 eV below the conduction-band bottom. It takes more than one electron at once (negative U), and there the charge +2 lies 0.25 eV higher. (+1/0) lies 2.39 eV above the valence-band top and 5.62 eV below the conduction-band bottom. (0/−1) lies 4.88 eV above the valence-band top and 3.13 eV below the conduction-band bottom. (−1/−2) lies 6.31 eV above the valence-band top and 1.70 eV below the conduction-band bottom.", "Counting from the valence-band top, the study from r²SCAN's energies, in the same gap, has (+4/+3) at 0.82 eV; (+3/+1) at 1.71 eV; (+1/0) at 2.23 eV; (0/−1) at 4.91 eV; (−1/−2) at 6.41 eV. Not all of that study's levels are settled.", "At a charge of −2, it has 1 P at 1.61 Å and 3 Li at 1.93 to 1.99 Å, where O had 1 P at 1.55 Å and 3 Li at 1.95 to 2.01 Å. At a charge of −1, with one unpaired electron and 67% of the atoms' spin on one C, it has 1 P at 1.66 Å and 3 Li at 2.00 to 2.04 Å, where O had 1 P at 1.55 Å and 3 Li at 1.95 to 2.01 Å. At a charge of 0, with two unpaired electrons and 73% of the atoms' spin on one C, it has 1 P at 1.72 Å and 3 Li at 2.09 to 2.13 Å, where O had 1 P at 1.55 Å and 3 Li at 1.95 to 2.01 Å. At a charge of +1, with one unpaired electron and 70% of the atoms' spin on one C, it has 1 O at 1.50 Å, 1 P at 1.79 Å and 2 Li at 2.06 to 2.15 Å, where O had 1 P at 1.55 Å and 3 Li at 1.95 to 2.01 Å (of which 1 Li is now 2.41 Å away), and lies 0.6 Å off the site, and 2 O atoms have moved 0.9 to 1.1 Å towards the defect's site. At a charge of +3, with one unpaired electron and 65% of the atoms' spin on one C, it has 2 O at 1.39 Å, where O had 1 P at 1.55 Å and 3 Li at 1.95 to 2.01 Å (of which 3 Li are now 2.29 to 3.46 Å away and 1 P is now 1.85 Å away), and lies 1.8 Å off the site, and one Li atom has moved 1.6 Å off its site.", "At a charge of +4, HSE06 leaves a force of 1.2 eV/Å, net of any in the perfect cell, on an atom, so that state might gain up to some tenths of an eV by relaxing.", "No charge more positive than +4 was calculated, though it may reach one, so a level may be missing. Each charge's spin was chosen at a k-point that splits degenerate levels, and in PBEsol unless another came close there, so a higher one may be the true one. Only the nearest neighbours are listed, so longer bonds may be left out.", "In the study in r²SCAN, the last hole at a charge of +4 is bound hardly more deeply, if at all, than one that traps itself in the perfect crystal, which gains 0.95 eV with its self-interaction avoided. So it may belong or pass to the host, and that charge may not be stable. HSE06 often makes so wide a gap too narrow, by a few tenths of an eV or, in the widest, by over 2 eV, so levels may lie further from one edge or both than is given, and one just inside the true gap may be missed."], "on_the_method": {"known_error": "Only two deep acceptors' levels were checked, which were 0.06 and 0.13 eV deeper than measured."}}, "run_times": {"this_property": ["Our DFT code, r²SCAN single point (16 atoms, 72 k-points): 5 s on 4 vCPUs (AMD EPYC 9R45).", "Our DFT code, HSE06 single point with band energies (16 atoms, 36 k-points, bands at 4 k-points): 35 s on 16 vCPUs (AMD EPYC).", "Our DFT code, r²SCAN single point with band energies (16 atoms, 108 k-points, bands at 4 k-points): 9 s on 4 vCPUs (AMD EPYC).", "Our DFT code, r²SCAN DFPT Γ-point phonons, permittivity and Born charges with their ground state (16 atoms, 72 k-points, further k-points of its own for the field's response): 23 s on 16 vCPUs (AMD EPYC).", "pydefect, finite-size charge corrections, 36 runs: 1 to 4 s each on 4 vCPUs, summing to 82 s.", "Its runs, timed or not, include those on the perfect crystal, and the semilocal search for the defect's structures."]}}